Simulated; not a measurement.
{"material": "P6₃/mmc CrSb(10-10) on Pnma CoB(110)", "family": "joints between two conductors", "design": {"substrate": "CoB", "film": "CrSb", "fit": 1}, "method": "Our DFT code. r²SCAN+rVV10 with PAW at 480 eV and a dipole correction, on two stoichiometric slabs that meet at one interface, in vacuum. Each slab is about 12 Å thick. The learned potential PET-MAD, with D3, thins the strained film, relaxes each slab's far face, and searches the placings of a few stored endings. It moves a magnetic metal, and some other magnets, only as a whole, and those thin as a usual metal does. For up to three pairs of endings, DFT then relaxes up to 6 Å on each side of the interface, with the rest of the film rigid, and the same atoms of each slab alone. The values are those of the pair with the highest work of separation less the cost of its two cuts, which is the potential's less what the bare slabs gain in DFT. The crystals were relaxed once beforehand in VASP's r²SCAN+rVV10, and PET-MAD ranked their faces.", "check_against_measurements": {"summary": "The works were compared with published values for 30 pairs. The 6 pairs of solid elements, whose values rest on estimated surface energies, were 0.27 J/m² off (root mean square), but the 24 of a metal on a carbide, nitride or boride, mostly measured as liquid drops and then raised by 28% (the median by which the solid metals' calculated surface energies exceed their liquids' measured surface tensions), were 1.3 J/m² too high on average, and their differences hardly beat predicting none (1.15 against 1.26 J/m²). The work functions of 41 faces, nearly all of elements, were 0.31 eV off, and 0.11 eV too low on average. Works between other compounds, and the distance, are unchecked. About a fifth of the library was added after this comparison: most of its magnets, ordered alloys and semimetals, every crystal of over 24 atoms, and those with Pr, Nd or a noble gas.", "properties": {"work of separation": {"bar": "missed, with an error in a change of 1.18 J/m², against a bar of 0.45 and 1.44 for predicting no change", "least_change_taken_as_resolved": "1.45 J/m²"}, "contact potential": {"bar": "missed, with an error in a change of 0.41 eV, against a bar of 0.30 and 0.82 for predicting no change", "least_change_taken_as_resolved": "0.45 eV"}}}, "no_result": "The electrons did not reach self-consistency.", "run_times": ["structure search with the learned potential PET-MAD and D3 (144 atoms): 213 s on 16 vCPUs (Intel Xeon).", "a step, with no result, 2 runs: 9,832 to 11,744 s each on 16 vCPUs (AMD EPYC, Intel Xeon).", "r²SCAN+rVV10 relaxation of a slab in our DFT code, 3 runs (48 to 96 atoms): 49 to 131 s each on 16 vCPUs (AMD EPYC, Intel Xeon).", "r²SCAN+rVV10 single point of a slab in our DFT code, 3 runs (48 to 96 atoms): 90 to 116 s each on 16 vCPUs (AMD EPYC, Intel Xeon).", "r²SCAN+rVV10 relaxation of a slab in our DFT code (144 atoms): 8,142 s on 16 vCPUs (AMD EPYC)."]}